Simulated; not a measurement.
{"formula": "LiEu3O4", "space_group": "Pnma", "property": "orbital make-up of the electronic states", "method": {"name": "r²SCAN, with Löwdin's projections of the states", "program": "our DFT code", "known_error": "In our tests on 61 crystals, our DFT code and VASP agreed within 0.05 eV on a centre and 1 point on a share nine times in ten, but another choice of orbitals often changes a share by 10 to 60% of itself, and typically moves a centre by 0.1 eV, or by 0.3 for an early metal's d and 0.7 for a metal's p."}, "notes": ["Our DFT code projects the states on free atoms' orbitals, made orthogonal by Löwdin's method, and our own script averages over energy, so counts and shares are approximate.", "A shell's centre is the mean energy of the middle 80% of its filled states, over all its element's atoms, and its marks are the means around their 10% and 90% points. Its count includes its share of the bonds, so a formally empty shell has one too.", "What a shell has below the lowest energy that is counted, as in the 2s bands of N, O and F, is left out, so its count can be short.", "Energies are from the Fermi level, and states are counted down to −12 eV. A shell may have gaps between its marks, so its centre is a mean and needn't be a level. Weight in a distant band can pull a mark far out, and the centre too.", "Densities of states are of both spins, and are converged to about 5%, except beside narrow peaks and in dips. Those at the Fermi level are averaged over about 0.1 eV, so beside a steep edge they take in its tail.", "The rest of the states lies in shells that aren't named, such as most elements' outer s, or in no orbital, as between the atoms. Most metals' empty p shells aren't projected on, so their neighbours' counts and shares take in part of that weight.", "The d shell of Eu is wide enough to take in part of the neighbours' states, so its weight in the filled states and at the Fermi level can be too high.", "These states are calculated without spin–orbit coupling, which would split Eu 4f.", "The remaining notes are on the crystal's structure and ground state.", "r²SCAN can make the volume of a compound of divalent Eu 5% too small.", "r²SCAN can choose the wrong magnetic order in a metal."], "caution": "The crystal's structure or ground state is in some doubt; see the notes after the results.", "structure": {"cell": {"a": 11.367, "b": 3.447, "c": 11.62}, "sites": [["Li", "4c", 0.1531, 0.25, 0.0959], ["Eu", "4c", 0.1313, 0.25, 0.574], ["Eu", "4c", 0.3591, 0.25, 0.7969], ["Eu", "4c", 0.3991, 0.25, 0.3899], ["O", "4c", 0.022, 0.25, 0.3844], ["O", "4c", 0.2394, 0.25, 0.9614], ["O", "4c", 0.2693, 0.25, 0.2181], ["O", "4c", 0.4449, 0.25, 0.6059]], "relaxed_in": "r²SCAN", "starting_structure": "a measured one from the Crystallography Open Database"}, "values": {"filled_shells": {"Eu 5d": {"electrons_per_atom": 1.0, "centre_eV": -4.49, "lower_mark_eV": -5.4, "upper_mark_eV": -2.8}, "Eu 4f": {"electrons_per_atom": 6.7, "centre_eV": -0.51, "lower_mark_eV": -0.9, "upper_mark_eV": -0.2}, "O 2p": {"electrons_per_atom": 4.9, "centre_eV": -4.22, "lower_mark_eV": -5.2, "upper_mark_eV": -3.4}}, "states_at_the_fermi_level_per_eV_per_atom": 1.25, "mean_states_per_eV_per_atom_in_ranges_from_the_fermi_level": {"−1.5 to 0 eV": 1.67, "−0.3 to 0 eV": 1.48, "0 to 0.3 eV": 0.42, "0 to 1.5 eV": 0.12}, "shares_at_the_fermi_level_percent": {"Eu 4f": 93, "O 2p": 5, "Eu 5d": 1, "the rest": 1}, "states_at_the_fermi_level_per_eV_per_atom_of_its_element": {"Eu 5d": 0.046, "Eu 4f": 3.12, "O 2p": 0.11}}, "ground_state": {"method": "r²SCAN", "program": "our DFT code", "energy_above_hull_meV_per_atom": 0, "magnetic_order": "ferromagnetic"}, "notes_on_the_results": {"notes": ["Within 1.5 eV of the Fermi level the density of states, per eV and atom and averaged over about 0.1 eV, is highest (4.07) at −0.55 eV. It stays above half of that from −0.78 to −0.23 eV. Unaveraged, it is under 0.002, as in a gap or a very light band, from about −3.17 to −1.02 eV.", "The remaining notes are on the crystal's structure and ground state.", "Its Eu has a moment of about 6 μB, which marks it as trivalent, or nearly so. The real trivalent ion has no moment in its ground state, since its orbital moment, which is left out here, cancels its spin. r²SCAN also puts its one empty majority-spin 4f level at or just above the Fermi level, which closes any real gap or makes it far too narrow.", "r²SCAN puts europium's filled 4f states too high, which often closes a gap, and then makes its magnetic order unreliable. In that functional the crystal's electrons nearly fill whole bands, so the real one may well be a semiconductor."]}, "run_times": {"this_property": ["Our DFT code, r²SCAN single point with density of states (32 atoms, 90 k-points, 684-point k-mesh for the density of states, spin-polarised): 13 min on 32 vCPUs (AMD EPYC)."]}}